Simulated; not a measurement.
{"formula": "Co2N", "space_group": "Pnnm", "property": "effective masses", "method": {"name": "HSE06 without spin–orbit coupling or phonons, as the bare bands' conductivity masses, averaged over each edge's carriers at 300 K", "program": "dft"}, "notes": ["Holes at 300 K, from the DFT code's levels in HSE06, without spin–orbit coupling, which isn't set up here for magnets. The sums are on a k-mesh of 23,040 points, which is filled where there are carriers. HSE06's levels were found at 605 distinct points, and give a gap of 0.48 eV.", "HSE06 can open a false gap in a magnetic chalcogenide, pnictide or intermetallic compound of V, Cr, Fe, Co or Ni that is really a metal, or make a real gap far too wide: in one of our tests three times the measured one.", "The remaining notes are on the crystal's structure and ground state.", "r²SCAN can give a metal moments that are too large, or that the real one lacks, and can choose the wrong order.", "r²SCAN puts the magnetic metals Cr, Fe and Co too low in energy beside many of their compounds, so this crystal's energy above the hull may be too high."], "caution": "Some of these results are doubtful; see the notes after them.", "structure": {"cell": {"a": 4.297, "b": 4.576, "c": 2.796}, "sites": [["Co", "4g", 0.2603, 0.3274, 0], ["N", "2a", 0, 0, 0]], "relaxed_in": "r²SCAN", "starting_structure": "a measured one from the Crystallography Open Database"}, "values": {"electron_mass_mₑ": 0.79, "electron_mass_in_the_lightest_direction_mₑ": 0.45, "electron_mass_in_the_heaviest_direction_mₑ": 2.3, "electron_density_of_states_mass_mₑ": 2.6, "effective_density_of_conduction_states_at_300_K_per_cm3": 1e+20, "hole_mass_mₑ": 0.62, "hole_mass_in_the_lightest_direction_mₑ": 0.47, "hole_mass_in_the_heaviest_direction_mₑ": 1.0, "hole_density_of_states_mass_mₑ": 2.4, "effective_density_of_valence_states_at_300_K_per_cm3": 9.2e+19}, "ground_state": {"method": "r²SCAN", "program": "dft", "energy_above_hull_meV_per_atom": 197, "magnetic_order": "antiferromagnetic"}, "notes_on_the_results": {"notes": ["Electrons at 300 K, from the DFT code's levels in HSE06, without spin–orbit coupling, which isn't set up here for magnets. The sums are on a k-mesh of 8,448 points, which is filled where there are carriers. HSE06's levels were found at 348 distinct points, and give a gap of 0.49 eV.", "Over all their valleys, the conductivity mass is 0.45 mₑ along c, 0.85 along a and 2.30 along b, with a harmonic mean of 0.79. The density-of-states mass is 2.56 mₑ, and so the complexity factor is 5.9, which is that mass over the conductivity mass's harmonic mean in all three directions, both unrounded, to the power 3/2. Among the calculated states within 0.1 eV of the edge, the next band of its spin lies at least 0.17 eV higher at the same wavevector.", "The magnetic cell is twice as large as the crystal's primitive cell. That folds the bands, so the next band can be the same one, brought from another wavevector.", "In these bands the largest site moment is 1.94 μB, against r²SCAN's 1.10 μB. The masses are averaged over any magnetic domains, with the moments held in their order, which a real crystal may have lost at 300 K.", "Over all their valleys, the conductivity mass is 0.47 mₑ along b, 0.59 along c and 1.00 along a, with a harmonic mean of 0.62. The density-of-states mass is 2.37 mₑ, and so the complexity factor is 7.5, which is that mass over the conductivity mass's harmonic mean in all three directions, both unrounded, to the power 3/2. Somewhere among the calculated states within 0.1 eV of the edge, the band meets the next of its spin.", "The remaining notes are on the crystal's structure and ground state.", "In its magnetic order, a distortion shifts atoms by up to 0.01 Å, which is averaged out in the structure that is given."], "on_the_method": {"known_error": "We have no test on magnets or on so narrow a gap, and in our tests on 15 crystals without moments and with gaps over 1 eV, HSE06's electron masses were typically 10% from the measured ones, while holes' are less sure."}}, "run_times": {"this_property": ["HSE06 single point with band energies, 137 runs (12 atoms, 189 k-points, spin-polarised): from 4.9 min (bands at 11 k-points) to 52 min (bands at 7 k-points) on 16 vCPUs, summing to 53 h.", "PBEsol+U single point, 2 runs (12 atoms, 3×3×3 k-mesh, spin-polarised): 5 to 41 s each on 4 vCPUs (AMD EPYC).", "PBEsol+U search for the lowest filling of the orbitals (12 atoms, 3×3×3 k-mesh, spin-polarised, light settings): 19 s on 4 vCPUs (AMD EPYC).", "Together these used 841 vCPU-hours."]}}